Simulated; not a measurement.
{"formula": "CaPb4Te5", "space_group": "I4/mmm", "property": "refractive index and optical absorption", "method": {"name": "r²SCAN with spin–orbit coupling, by independent particles, with the shift that would give HSE06's gap without the coupling, and without excitons, local fields or phonons", "program": "dft", "known_error": "In our tests it missed 15 measured gaps of compounds of Tl, Pb or Bi by 0.4 eV on average, mostly too low, and eight refractive indices were 4% too high."}, "notes": ["Each transition is smeared by 0.1 eV, which limits how well an onset is placed.", "The remaining notes are on the crystal's structure and ground state.", "The ground state's two gaps alone don't show whether spin–orbit coupling has inverted the bands.", "Without spin–orbit coupling, the gap in r²SCAN+rVV10 of a compound of Pb, Bi or Po can be far wider than the real one, as it is in PbTe and Bi₂Te₃.", "With spin–orbit coupling a gap in r²SCAN+rVV10 is usually too narrow, unless the bands are inverted, so it needn't be nearer the real one than the gap without."], "values": {"refractive_index_at_long_wavelengths": 4.97, "electronic_permittivity": 24.7, "refractive_index_at_589_nm": 4.61, "refractive_index_at_589_nm_by_polarisation": {"across c": 4.51, "along c": 5.06}, "birefringence_at_long_wavelengths": 0.624, "birefringence_at_589_nm": 0.543, "abbe_number": null, "onset_of_direct_absorption_at_1_per_μm_eV": 0.5, "onset_above_band_gap_eV": 0.02, "onset_of_direct_absorption_at_10_per_μm_eV": 1.02, "direct_absorption_at_589_nm_per_μm": 82, "efficiency_of_an_ideal_solar_cell_0.5_μm_thick_by_direct_absorption_percent": 13.5}, "structure": {"cell": {"a": 4.573, "c": 32.375}, "sites": [["Ca", "2a", 0, 0, 0], ["Pb", "4e", 0, 0, 0.1998], ["Pb", "4e", 0, 0, 0.4002], ["Te", "2b", 0, 0, 0.5], ["Te", "4e", 0, 0, 0.0985], ["Te", "4e", 0, 0, 0.2999]], "relaxed_in": "r²SCAN+rVV10", "starting_structure": "a calculated one from the Alexandria database"}, "ground_state": {"method": "r²SCAN+rVV10", "program": "dft", "energy_above_hull_meV_per_atom": 6, "magnetic_order": "none"}, "notes_on_the_results": {"notes": ["Every transition is moved up by 0.13 eV, which without the coupling would make the least direct gap 1.44 eV, as in HSE06. The coupling narrows r²SCAN's least direct gap by 0.95 eV, to 0.36 eV, which the shift makes 0.49 eV. It narrows r²SCAN's band gap by 0.94 eV, and the same change turns the 1.42 eV in HSE06 into 0.48 eV.", "Some polarisation reaches 1 per μm at 0.49 eV, and at 0.66 eV all of them do, a spread of 0.17 eV. By axis, it is first reached at 0.49 eV across c and 0.66 eV along c.", "Up to 7 eV, the mean ε₂, smoothed by 0.1 eV, has a peak of 36 at 2.0 eV.", "Light of 589 nm lies above the direct gap, so the index there is the real part of a complex one, which we haven't tested and which can change fast with the wavelength. The mean index doesn't rise from 656 nm to 486, where it is 5.55 and 3.30, so it has no Abbe number.", "Sunlight (AM1.5G) offers 66.8 mA/cm² above the band gap of 0.48 eV, of which a film 500 nm thick on a mirror, with no reflection at its front, absorbs 65.4. With only the radiative loss of a perfect absorber with that gap, a film's efficiency would be 13.5%.", "Without the coupling, by the same functional and shift, absorption would reach 1 per μm at 1.51 eV, which is 0.09 eV above its band gap of 1.42 eV; the spread between polarisations would be 0.15 eV; at 589 nm the absorption would be 47 per μm and the index 6.77; a film's efficiency would be 30.0%."]}, "run_times": {"this_property": ["r²SCAN single point, 2 runs (10 atoms): 6 s (25 k-points) and 10 s (128 k-points) on 4 vCPUs (Intel Xeon).", "r²SCAN single point with band energies, 4 runs (10 atoms, 25 k-points): from 8 s (bands at 11 k-points) to 27 s (bands at 61 k-points) on 4 vCPUs (Intel Xeon), summing to 65 s.", "HSE06 single point with band energies (10 atoms, 49 k-points, bands at 4 k-points): 21 s on 16 vCPUs (AMD EPYC).", "r²SCAN+SOC single point with band energies (10 atoms, 25 k-points, with a search for the band edges over many further k-points): 9 s on 16 vCPUs (AMD EPYC).", "r²SCAN+SOC ground state and band symmetries (10 atoms, 6×6×6 k-mesh): 67 s on 16 vCPUs (AMD EPYC).", "r²SCAN+SOC single point with independent-particle optics (10 atoms, 144 k-points, 3,888-point k-mesh for the optics, 274 bands): 8.8 min on 16 vCPUs (AMD EPYC).", "r²SCAN single point with independent-particle optics (10 atoms, 144 k-points, 3,888-point k-mesh for the optics, 137 bands): 91 s on 16 vCPUs (Intel Xeon).", "r²SCAN single point with independent-particle optics (10 atoms, 49 k-points, 137 bands, k·p interpolation between the k-points): 93 s on 4 vCPUs (Intel Xeon).", "Together these used 3.4 vCPU-hours."]}}